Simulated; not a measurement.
{"formula": "C24H24N2O2", "space_group": "P-1", "property": "relaxed structure and formation energy", "method": {"name": "r²SCAN+rVV10", "program": "dft", "known_error": "On molecular and organic crystals with hydrogen in our tests, none with a Hubbard U, it put 14 formation energies 0.1 eV per atom below their measured enthalpies, and made volumes 5% too small, on average. Its competing phases and elements may have used any of our builds. Put on one zero, their energies agreed within 0.13 meV per atom in nine of ten, but about one magnetic run in fifty ended in another state."}, "notes": ["The hull is built from a list of measured and predicted phases of these elements, in the same method. Most of those were relaxed by a learned potential and then loosely by DFT, which in a few left the potential's cell as it was.", "The formation energy leaves out zero-point energy, which matters with so much hydrogen.", "The cohesive energy is relative to free atoms, and not to free molecules.", "An organic compound can lie far above the hull and still keep, since its bonds change only over high barriers.", "The groups are judged by their atoms' distances, and leave out bonds to metals.", "A label such as C1 counts that element's sites, in the structure's order.", "The formation energy is relative to graphite, H₂ molecules, O₂ molecules and N₂ molecules.", "Our list of phases has no other structure of this formula, so none was compared."], "caution": "Some of these results are doubtful; see the notes after them.", "values": {"formation_energy_eV_per_atom": -0.076, "energy_above_hull_meV_per_atom": 193, "cohesive_energy_eV_per_atom": 5.01, "band_gap_eV": 0.92, "gap_is_direct": false, "least_direct_gap_eV": 1.24, "density_g_per_cm3": 1.33, "volume_Å3_per_atom": 8.97, "magnetic_order": "none", "covalent_groups_of_non_metals_per_formula_unit": {"C24H24N2O2": 1}, "dimensions_of_bonding": 0, "is_polar": false, "nearest_neighbours_Å": {"C–H": 1.09, "C–N": 1.16, "C–O": 1.21, "C–C": 1.36}, "neighbours": {"C1, C6, C7 and C11": "3 C at 1.36 to 1.50 Å", "C2": "1 O at 1.21 Å and 2 C at 1.50 Å", "C3": "1 N at 1.16 Å and 1 C at 1.41 Å (N–C–C 179°)", "C4": "3 C (1 at 1.36, 1 at 1.48 and 1 at 1.50 Å)", "C5, C8 and C12": "2 H at 1.09 to 1.10 Å (106 to 109° apart) and 2 C at 1.48 to 1.54 Å (C–C–C 111 to 113°)", "C9 and C10": "3 H at 1.09 Å and 1 C at 1.49 to 1.52 Å", "H1, H2, H3, H4, H5, H6, H7, H8, H9, H10, H11 and H12": "1 C at 1.09 to 1.10 Å", "O": "1 C at 1.21 Å", "N": "1 C at 1.16 Å"}, "lowest_mixture_of_other_formulas": [{"formula": "C", "share_of_atoms": 0.394}, {"formula": "CH4", "space_group": "I-43m", "share_of_atoms": 0.337, "formation_energy_eV_per_atom": -0.258, "structure_is_from": "the Materials Project"}, {"formula": "NH3·H2O", "space_group": "Pbca", "share_of_atoms": 0.269, "formation_energy_eV_per_atom": -0.675}], "energy_above_that_mixture_meV_per_atom": 193}, "structure": {"cell": {"a": 4.513, "b": 9.186, "c": 11.889, "alpha": 104.78, "beta": 96.89, "gamma": 97.6}, "sites": [["C", "2i", 0.0017, 0.2577, 0.4558], ["C", "2i", 0.068, 0.3487, 0.296], ["C", "2i", 0.1164, 0.8261, 0.4707], ["C", "2i", 0.1186, 0.7647, 0.6588], ["C", "2i", 0.2576, 0.0121, 0.8144], ["C", "2i", 0.2683, 0.3829, 0.4927], ["C", "2i", 0.3117, 0.4384, 0.3956], ["C", "2i", 0.3731, 0.8778, 0.7352], ["C", "2i", 0.3953, 0.2617, 0.9735], ["C", "2i", 0.4121, 0.3862, 0.707], ["C", "2i", 0.4554, 0.4434, 0.6021], ["C", "2i", 0.4861, 0.87, 0.1038], ["H", "2i", 0.102, 0.9676, 0.8666], ["H", "2i", 0.1252, 0.0662, 0.7584], ["H", "2i", 0.1805, 0.3862, 0.7249], ["H", "2i", 0.2668, 0.3204, 0.9203], ["H", "2i", 0.242, 0.2208, 0.0276], ["H", "2i", 0.3294, 0.8274, 0.1563], ["H", "2i", 0.3539, 0.9251, 0.0482], ["H", "2i", 0.4203, 0.6548, 0.9675], ["H", "2i", 0.4333, 0.5444, 0.2149], ["H", "2i", 0.4518, 0.2682, 0.6902], ["H", "2i", 0.527, 0.9216, 0.6826], ["H", "2i", 0.4973, 0.822, 0.7924], ["O", "2i", 0.0179, 0.3629, 0.1971], ["N", "2i", 0.2179, 0.8947, 0.4109]], "relaxed_in": "r²SCAN+rVV10", "before_relaxation": {"source": "a measured one from the Crystallography Open Database", "space_group": "P-1", "cell": {"a": 4.698, "b": 9.524, "c": 12.274, "alpha": 107.12, "beta": 96.44, "gamma": 99.14}, "sites": [["C", "2i", 0.0114, 0.2604, 0.4585], ["C", "2i", 0.0715, 0.3398, 0.3018], ["C", "2i", 0.1047, 0.8197, 0.4686], ["C", "2i", 0.1084, 0.7687, 0.6525], ["C", "2i", 0.2659, 0.0155, 0.8106], ["C", "2i", 0.2743, 0.3856, 0.4947], ["C", "2i", 0.3125, 0.4334, 0.3988], ["C", "2i", 0.3624, 0.885, 0.7268], ["C", "2i", 0.4238, 0.2626, 0.9707], ["C", "2i", 0.4304, 0.403, 0.7059], ["C", "2i", 0.4626, 0.4506, 0.6007], ["C", "2i", 0.4803, 0.8674, 0.1107], ["H", "2i", 0.1417, 0.9765, 0.8574], ["H", "2i", 0.1506, 0.0625, 0.7665], ["H", "2i", 0.2348, 0.4031, 0.7215], ["H", "2i", 0.3072, 0.3078, 0.9267], ["H", "2i", 0.3104, 0.227, 0.0211], ["H", "2i", 0.3544, 0.8296, 0.1575], ["H", "2i", 0.3669, 0.914, 0.0656], ["H", "2i", 0.407, 0.6644, 0.9841], ["H", "2i", 0.4333, 0.5284, 0.2289], ["H", "2i", 0.4692, 0.3038, 0.6922], ["H", "2i", 0.481, 0.9232, 0.6779], ["H", "2i", 0.4823, 0.8395, 0.7705], ["O", "2i", 0.0215, 0.3474, 0.2051], ["N", "2i", 0.2031, 0.8833, 0.4117]]}}, "measured": ["Measured at an unlisted temperature: a = 4.698 Å, b = 9.524 Å, c = 12.274 Å, α = 107.12°, β = 96.44° and γ = 99.14° (Endo et al., Organic letters, 2014; COD 1518008). The relaxed volume is 8.7% smaller. In the measured cell, the relaxed fractional coordinates put every atom but H within 0.21 Å of its measured place, and every H within 0.37 Å. A measured place of H is often rough, above all where it was found with X-rays, which hardly see H and put it too near the atom that it is bonded to."], "notes_on_the_results": {"notes": ["DFT reaches this structure both by itself and after a learned potential has taken the relaxation's first steps. No distortion of lower symmetry was looked for, except any that an order of spins or orbitals brings, so the crystal may be unstable against one.", "Its volume ends 9% smaller than in the measured structure from which it began. The calculation leaves out thermal and zero-point expansion.", "The strongest bonds, judged by their lengths, form separate C₂₄H₂₄O₂N₂ groups, and the shortest contact between those is H–H at 2.37 Å. Between atoms other than H it is N–N at 3.17 Å.", "No moments survive from a start with parallel spins.", "The band gap is indirect, from the zone-boundary point k = (0.5, −0.5, 0) to the zone-boundary point k = (0, 0, 0.5). The least direct gap lies at the zone-boundary point k = (0.5, −0.5, 0). Here k is in the reciprocal axes of the conventional cell.", "In our tests on crystals of molecules, so narrow a gap in r²SCAN+rVV10 was typically 25 to 40% narrower than HSE06's, which may itself be too narrow."]}, "run_times": {"relaxation_and_ground_state": ["The learned potential PET-MAD, first guess at the structure, which DFT may not use (52 atoms): 32 s on 4 vCPUs (AMD EPYC).", "r²SCAN+rVV10 single point, 2 runs (52 atoms, 24 k-points, spin-polarised): 6 to 7 s each on 16 vCPUs (AMD EPYC).", "r²SCAN+rVV10 relaxation, 5 runs (52 atoms): from 12 s (24 k-points, 2 steps) to 54 s (96 k-points, 2 steps) on 16 vCPUs, summing to 2.2 min.", "r²SCAN+rVV10 single point with band energies, 2 runs (52 atoms, 60 k-points): 12 s (bands at 188 k-points) and 14 s (bands at 30 k-points) on 16 vCPUs.", "Together these used 47 vCPU-minutes."]}}